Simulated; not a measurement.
{"formula": "Sc2MgHg", "space_group": "Fm-3m", "property": "orbital make-up of the electronic states", "method": {"name": "r²SCAN, with Löwdin's projections of the states", "program": "our DFT code", "known_error": "In our tests on 61 crystals, our DFT code and VASP agreed within 0.05 eV on a centre and 1 point on a share nine times in ten, but another choice of orbitals often changes a share by 10 to 60% of itself, and typically moves a centre by 0.1 eV, or by 0.3 for an early metal's d and 0.7 for a metal's p."}, "notes": ["Our DFT code projects the states on free atoms' orbitals, made orthogonal by Löwdin's method, and our own script averages over energy, so counts and shares are approximate.", "A shell's centre is the mean energy of the middle 80% of its filled states, over all its element's atoms, and its marks are the means around their 10% and 90% points. Its count includes its share of the bonds, so a formally empty shell has one too.", "Energies are from the Fermi level, and states are counted down to −17 eV. A shell may have gaps between its marks, so its centre is a mean and needn't be a level. Weight in a distant band can pull a mark far out, and the centre too.", "Densities of states are of both spins, and are converged to about 5%, except beside narrow peaks and in dips. Those at the Fermi level are averaged over about 0.1 eV, so beside a steep edge they take in its tail.", "The rest of the states lies in shells that aren't named, such as most elements' outer s, or in no orbital, as between the atoms. Most metals' empty p shells aren't projected on, so their neighbours' counts and shares take in part of that weight.", "The d shell of Sc is wide enough to take in part of the neighbours' states, so its weight in the filled states and at the Fermi level can be too high.", "These states are calculated without spin–orbit coupling, which would split Hg 5d."], "caution": "The crystal's structure or ground state is in some doubt; see the notes after the results.", "structure": {"cell": {"a": 7.042}, "sites": [["Sc", "8c", 0.25, 0.25, 0.25], ["Mg", "4a", 0, 0, 0], ["Hg", "4b", 0.5, 0.5, 0.5]], "relaxed_in": "r²SCAN", "starting_structure": "a calculated one from the Materials Project"}, "values": {"filled_shells": {"Sc 3d": {"electrons_per_atom": 2.1, "centre_eV": -1.3, "lower_mark_eV": -4.5, "upper_mark_eV": -0.1}, "Hg 5d": {"electrons_per_atom": 9.8, "centre_eV": -7.59, "lower_mark_eV": -7.7, "upper_mark_eV": -7.5}}, "states_at_the_fermi_level_per_eV_per_atom": 0.71, "mean_states_per_eV_per_atom_in_ranges_from_the_fermi_level": {"−1.5 to 0 eV": 0.75, "−0.3 to 0 eV": 0.82, "0 to 0.3 eV": 0.92, "0 to 1.5 eV": 1.04}, "shares_at_the_fermi_level_percent": {"Sc 3d": 83, "Hg 5d": 2, "the rest": 15}, "states_at_the_fermi_level_per_eV_per_atom_of_its_element": {"Sc 3d": 1.18, "Hg 5d": 0.054}}, "ground_state": {"method": "r²SCAN", "program": "our DFT code", "energy_above_hull_meV_per_atom": 58, "magnetic_order": "antiferromagnetic", "kind_of_order_is_decided_in_this_method": false}, "notes_on_the_results": {"notes": ["Within 1.5 eV of the Fermi level the density of states, per eV and atom and averaged over about 0.1 eV, is highest (1.71) at the upper end of that range. Within 1.5 eV of the Fermi level it is lowest (0.51) at −0.50 eV.", "The remaining notes are on the crystal's structure and ground state.", "The magnetic order is undecided, since the lowest states are too close to rank with confidence. DFT often gives a metal weak moments that the real one lacks, so this one's may not be real.", "In its magnetic order, a distortion strains the crystal by up to 0.8%, which is averaged out in the structure that is given."]}, "run_times": {"this_property": ["Our DFT code, r²SCAN single point with density of states (8 atoms, 245 k-points, 1,690-point k-mesh for the density of states, spin-polarised): 18 s on 16 vCPUs (Intel Xeon)."]}}